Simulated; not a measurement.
{"material": "amorphous SiO₂/largely crystalline HfO₂ with an oxide layer of V, at 3.6×10¹⁴ cations/cm²", "family": "thinner and thicker dipole layers between amorphous silica and largely crystalline hafnia", "design": {"dopant": "V", "codopant": null, "share": 50, "cations": 4}, "added_cations_1e14_per_cm2": {"V": 3.63}, "method": "Learned potentials made this structure. NEP89 quenched the two films, and PET-MAD relaxed them, and then, with every mass set to 25 u, melted the middle of the stack at 5000 K, held it at 3200 K for 4.5 ps, cooled it to 1400 K in 9 ps and then to 100 K, and relaxed it. r²SCAN at 500 eV (PAW, Γ point, dipole correction) then relaxed it for up to 12 steps, towards 0.12 eV/Å. Atoms tagged 0 stayed where the potentials put them, and those tagged 2 moved as one body. The undoped stacks' and crystalline oxides' values were calculated beforehand in the DFT code, with the same PAW files. A threshold shift is the vacuum step of a blank, which is the same stack with a layer of HfO₂, less this stack's. The blank's layer has as many cations as this one. What HSE06 adds to the blank is taken from a blank with eight. No cell was tested for whether bonds still join the silica to the hafnia.", "check_against_measurements": "At this dose the method failed its check. With La, Al and Y, mean shifts from the blank were 0.165 V off, where predicting no shift gives 0.166, though the three came out in the measured order. From the stack with no layer, which wasn't the check's zero, they were 0.05 V off. The measured values were interpolated or scaled from other doses, and the other elements and quantities are unchecked at this one. No measured shift was compared for V.", "limits": "There is no silicon channel, gate metal or fixed charge, and the layer was put at the interface by hand. The potentials have no explicit long-range electrostatics. PET-MAD's energies favour large dipoles more than r²SCAN's do, so it probably exaggerates differences between layers. The slab's free faces can set its gap. The melt's height is fixed by an assumed volume for each oxide, which the added thickness mostly repeats.", "note": "This is one small glass. Its step scatters from glass to glass by 0.6 to 1.2 V, depending on the layer, so only the mean of many is a prediction. A state's shares are as the DFT code divides it among the atoms, and another division would give other shares.", "zero_of_the_shifts": "The blank only adds HfO₂ to HfO₂, which should shift nothing, yet its vacuum step lies 0.21 ± 0.05 V from that of the stack with no layer, for an unknown cause. So the zero of these shifts is unsure by about that much, and those from the blank were mostly more negative than the measured ones. This layer's mean shift is negative from the blank and positive from the stack with no layer, so the calculation doesn't show which way it moves a threshold.", "threshold_shift_of_all_cells_V": {"mean": -0.183, "standard_error": 0.064, "cells": 127, "mean_from_the_stack_with_no_layer": 0.032}, "r2SCAN": {"vacuum_step_hafnia_less_silica_eV": -1.739, "slab_gap_eV": 2.439, "highest_filled_state_shares": {"O": 0.95, "Si": 0.0, "Hf": 0.05, "V": 0.0}, "lowest_empty_state_shares": {"O": 0.28, "Si": 0.0, "Hf": 0.03, "V": 0.69}, "threshold_shift_V": -0.048, "largest_force_left_eV_per_angstrom": 0.118, "dopants": {"V": {"effective_coordination_number": 3.79, "oxygen_bond_angstrom": 1.73, "share_of_its_oxygens_on_Si": 0.06, "share_of_its_oxygens_on_Hf": 0.89}}, "Si_O_Si_bridges": 46, "oxygens_on_one_Si": 4, "O_O_bonds": 0}, "structure_from_the_learned_potentials": {"cell_angstrom": [10.5, 10.5, 28.0], "elements": "O O O O O Si Si O Si Si Si Si O O O O O O Si O O O Si O Si Si O Si Si O O O O O O Si O O O O Si O O O O Si Si Si O O O Si Si Si O O O O O O O Si O O O Si O O Si Si O O Hf O O O Hf Hf O O O O Hf O O Hf O O Hf O Hf O O O Hf O O O O O Hf Hf O O O O O O O Hf O O O O O O O Hf Hf Hf Hf O O O O O Hf O O Hf Hf O O Hf Hf O O Hf Hf O Hf Hf O O O O V O V O O V V O O O O O", "tags": "00011101110100101100001110110011101000110001010010101100001001111000111112211211212111211122221112222112222221121112112221112222221211211211122111111111111111", "positions_angstrom": [[0.65, 7.372, 8.478], [7.923, 1.244, 8.706], [8.606, 9.774, 5.693], [2.382, 2.956, 12.931], [2.722, 9.846, 10.76], [7.873, 6.588, 9.884], [7.054, 9.508, 6.136], [6.628, 6.652, 10.94], [8.226, 2.796, 9.037], [5.515, 5.642, 11.578], [3.577, 5.791, 7.068], [3.171, 9.715, 12.318], [9.646, 9.429, 8.001], [1.666, 3.479, 5.141], [8.867, 7.854, 9.977], [0.365, 2.667, 7.239], [0.224, 4.465, 12.018], [2.453, 6.394, 10.922], [6.63, 6.561, 6.871], [2.725, 1.775, 6.763], [2.504, 6.864, 6.469], [7.392, 6.573, 8.316], [2.469, 2.544, 11.374], [1.267, 1.477, 11.073], [6.957, 3.118, 11.672], [6.426, 0.661, 8.444], [5.648, 0.409, 9.826], [9.458, 4.068, 11.112], [10.016, 9.482, 6.433], [9.395, 3.806, 5.368], [9.619, 3.026, 9.858], [8.8, 5.356, 10.38], [4.74, 10.154, 12.264], [0.58, 0.2, 6.25], [6.356, 1.677, 12.062], [1.262, 1.297, 7.252], [8.175, 3.65, 7.682], [7.003, 2.709, 5.442], [6.994, 3.239, 10.034], [4.66, 5.098, 10.311], [0.353, 3.848, 6.093], [1.536, 0.612, 8.681], [5.041, 6.431, 7.16], [3.92, 1.889, 11.083], [3.737, 4.37, 6.322], [2.882, 6.691, 12.459], [5.783, 1.675, 5.751], [3.136, 2.977, 5.757], [8.478, 3.316, 12.173], [4.432, 2.27, 5.024], [2.319, 0.16, 13.306], [7.929, 3.869, 6.095], [3.075, 5.177, 10.041], [1.411, 0.115, 10.199], [6.676, 9.743, 7.709], [6.801, 7.912, 5.966], [5.627, 1.62, 7.386], [6.175, 0.134, 5.31], [4.44, 6.262, 12.622], [0.434, 5.36, 6.709], [0.163, 8.031, 6.016], [10.134, 8.474, 9.203], [0.272, 9.479, 10.302], [6.132, 4.341, 12.299], [2.908, 8.24, 12.867], [0.928, 6.899, 6.922], [2.892, 5.455, 8.5], [7.207, 5.324, 5.984], [5.168, 0.886, 11.293], [0.413, 5.162, 13.484], [2.332, 3.791, 10.373], [1.828, 5.944, 13.41], [1.748, 0.307, 18.675], [1.574, 0.186, 20.963], [10.318, 8.291, 22.973], [8.637, 2.879, 17.904], [8.515, 4.656, 18.921], [3.321, 1.602, 21.446], [8.81, 5.695, 17.246], [1.958, 8.834, 18.687], [6.823, 0.232, 22.918], [1.273, 0.174, 16.72], [10.319, 6.851, 21.449], [10.305, 4.033, 19.543], [3.395, 7.756, 16.594], [8.497, 0.9, 18.685], [5.07, 7.965, 21.159], [6.536, 6.473, 14.339], [0.873, 7.357, 17.826], [1.691, 5.501, 18.046], [5.071, 9.439, 22.548], [8.582, 5.437, 20.964], [3.32, 0.233, 22.919], [8.567, 7.963, 21.162], [1.649, 3.808, 19.086], [3.586, 6.986, 19.237], [7.771, 9.602, 18.578], [6.817, 8.291, 22.976], [5.07, 2.717, 21.156], [6.822, 5.482, 22.918], [5.071, 4.188, 22.546], [9.588, 2.793, 16.099], [7.057, 6.558, 19.292], [10.323, 5.482, 22.923], [3.321, 5.484, 22.921], [3.321, 8.293, 22.974], [8.582, 0.185, 20.964], [1.573, 5.436, 20.964], [10.323, 0.231, 22.921], [8.209, 5.866, 15.186], [8.276, 3.893, 15.214], [8.571, 2.714, 21.161], [3.026, 1.835, 19.248], [9.996, 7.007, 19.212], [10.478, 1.142, 19.234], [1.57, 7.964, 21.162], [10.155, 9.369, 14.632], [1.894, 1.711, 14.353], [3.319, 6.853, 21.448], [6.818, 6.852, 21.449], [1.571, 9.438, 22.548], [0.005, 1.446, 14.87], [6.758, 1.559, 19.419], [3.785, 10.27, 17.809], [5.075, 0.19, 20.963], [10.322, 3.041, 22.97], [8.571, 9.437, 22.548], [6.819, 3.043, 22.972], [1.573, 2.714, 21.159], [1.573, 4.187, 22.548], [8.244, 7.817, 18.14], [3.323, 3.042, 22.973], [3.846, 4.169, 18.792], [5.127, 2.581, 18.803], [6.82, 1.604, 21.448], [9.986, 8.734, 17.201], [9.633, 6.07, 13.836], [8.574, 4.188, 22.548], [5.202, 5.733, 18.692], [7.552, 7.715, 16.26], [5.642, 7.495, 15.73], [10.322, 1.601, 21.446], [5.072, 5.438, 20.962], [5.584, 1.679, 17.048], [3.484, 1.412, 15.531], [5.266, 9.684, 15.518], [1.572, 4.912, 16.223], [0.992, 3.274, 17.138], [3.82, 8.358, 18.069], [5.463, 5.847, 16.777], [6.451, 4.084, 18.882], [4.591, 0.458, 16.378], [10.215, 10.163, 15.994], [0.575, 4.076, 14.768], [0.924, 6.51, 15.967], [3.066, 4.751, 15.742], [5.486, 8.184, 17.953], [8.896, 0.761, 16.621]]}, "structure_after_r2SCAN": {"cell_angstrom": [10.5, 10.5, 28.0], "elements": "O O O O O Si Si O Si Si Si Si O O O O O O Si O O O Si O Si Si O Si Si O O O O O O Si O O O O Si O O O O Si Si Si O O O Si Si Si O O O O O O O Si O O O Si O O Si Si O O Hf O O O Hf Hf O O O O Hf O O Hf O O Hf O Hf O O O Hf O O O O O Hf Hf O O O O O O O Hf O O O O O O O Hf Hf Hf Hf O O O O O Hf O O Hf Hf O O Hf Hf O O Hf Hf O Hf Hf O O O O V O V O O V V O O O O O", "tags": "00011101110100101100001110110011101000110001010010101100001001111000111112211211212111211122221112222112222221121112112221112222221211211211122111111111111111", "positions_angstrom": [[0.65, 7.372, 8.478], [7.923, 1.244, 8.706], [8.606, 9.774, 5.693], [2.518, 3.01, 12.918], [2.728, 9.877, 10.785], [7.913, 6.588, 9.868], [7.054, 9.508, 6.136], [6.669, 6.654, 10.914], [8.235, 2.798, 9.039], [5.552, 5.672, 11.562], [3.577, 5.791, 7.068], [3.224, 9.747, 12.325], [9.646, 9.429, 8.001], [1.666, 3.479, 5.141], [8.89, 7.86, 9.973], [0.365, 2.667, 7.239], [0.253, 4.428, 12.081], [2.516, 6.445, 10.915], [6.63, 6.561, 6.871], [2.725, 1.775, 6.763], [2.504, 6.864, 6.469], [7.392, 6.573, 8.316], [2.51, 2.557, 11.368], [1.295, 1.497, 11.094], [6.967, 3.14, 11.675], [6.426, 0.661, 8.444], [5.668, 0.402, 9.826], [9.49, 4.074, 11.135], [10.016, 9.482, 6.433], [9.395, 3.806, 5.368], [9.622, 3.03, 9.874], [8.854, 5.372, 10.397], [4.806, 10.124, 12.226], [0.58, 0.2, 6.25], [6.359, 1.704, 12.072], [1.262, 1.297, 7.252], [8.175, 3.65, 7.682], [7.003, 2.709, 5.442], [7.008, 3.257, 10.038], [4.669, 5.106, 10.328], [0.353, 3.848, 6.093], [1.536, 0.612, 8.681], [5.041, 6.431, 7.16], [3.946, 1.881, 11.052], [3.737, 4.37, 6.322], [2.969, 6.748, 12.444], [5.783, 1.675, 5.751], [3.136, 2.977, 5.757], [8.484, 3.336, 12.184], [4.432, 2.27, 5.024], [2.516, 0.258, 13.362], [7.929, 3.869, 6.095], [3.089, 5.198, 10.042], [1.42, 0.136, 10.209], [6.676, 9.743, 7.709], [6.801, 7.912, 5.966], [5.627, 1.62, 7.386], [6.175, 0.134, 5.31], [4.542, 6.382, 12.608], [0.434, 5.36, 6.709], [0.163, 8.031, 6.016], [10.152, 8.486, 9.202], [0.29, 9.489, 10.304], [6.139, 4.366, 12.298], [2.894, 8.285, 12.879], [0.928, 6.899, 6.922], [2.892, 5.455, 8.5], [7.207, 5.324, 5.984], [5.199, 0.89, 11.285], [0.578, 5.138, 13.514], [2.34, 3.817, 10.388], [1.982, 5.911, 13.386], [2.272, 0.431, 18.731], [2.125, 0.324, 21.017], [10.869, 8.429, 23.027], [9.162, 2.968, 18.036], [9.046, 4.767, 18.999], [3.872, 1.74, 21.501], [9.284, 5.768, 17.3], [2.471, 8.962, 18.754], [7.374, 0.37, 22.972], [1.765, 0.272, 16.766], [10.87, 6.989, 21.504], [10.85, 4.155, 19.617], [3.86, 7.865, 16.665], [9.023, 0.97, 18.785], [5.621, 8.103, 21.214], [6.844, 6.584, 14.378], [1.42, 7.457, 17.858], [2.22, 5.595, 18.039], [5.622, 9.576, 22.602], [9.132, 5.575, 21.018], [3.871, 0.371, 22.974], [9.118, 8.101, 21.216], [2.17, 3.917, 19.098], [4.098, 7.107, 19.3], [8.29, 9.674, 18.671], [7.368, 8.429, 23.03], [5.621, 2.855, 21.21], [7.373, 5.62, 22.973], [5.622, 4.326, 22.601], [9.971, 2.857, 16.189], [7.584, 6.697, 19.345], [10.874, 5.62, 22.977], [3.872, 5.621, 22.975], [3.872, 8.431, 23.028], [9.133, 0.323, 21.018], [2.124, 5.573, 21.018], [10.874, 0.369, 22.975], [8.455, 5.86, 15.299], [8.57, 3.888, 15.357], [9.122, 2.852, 21.215], [3.57, 1.94, 19.296], [10.548, 7.097, 19.242], [11.018, 1.263, 19.3], [2.121, 8.102, 21.217], [10.67, 9.448, 14.696], [2.262, 1.82, 14.43], [3.87, 6.991, 21.503], [7.369, 6.99, 21.504], [2.122, 9.576, 22.603], [0.398, 1.499, 14.966], [7.284, 1.666, 19.472], [4.274, 10.398, 17.806], [5.626, 0.328, 21.017], [10.874, 3.179, 23.025], [9.122, 9.575, 22.603], [7.37, 3.18, 23.026], [2.124, 2.852, 21.213], [2.124, 4.325, 22.602], [8.785, 7.919, 18.154], [3.874, 3.18, 23.027], [4.378, 4.285, 18.853], [5.662, 2.692, 18.848], [7.371, 1.742, 21.502], [10.504, 8.827, 17.256], [9.848, 6.076, 13.946], [9.125, 4.325, 22.602], [5.726, 5.845, 18.764], [7.995, 7.786, 16.307], [6.064, 7.641, 15.784], [10.873, 1.739, 21.501], [5.623, 5.576, 21.016], [6.057, 1.811, 17.073], [3.947, 1.483, 15.494], [5.779, 9.808, 15.555], [1.973, 4.991, 16.221], [1.46, 3.356, 17.175], [4.312, 8.486, 18.133], [5.983, 5.968, 16.849], [6.979, 4.2, 18.951], [5.076, 0.592, 16.379], [10.706, 10.264, 16.043], [0.852, 4.121, 14.841], [1.36, 6.6, 16.007], [3.444, 4.81, 15.669], [5.968, 8.362, 18.012], [9.359, 0.825, 16.733]]}, "run_times": ["melt and quench of 2 cells with the learned potential PET-MAD, 64 runs (158 atoms): 4,164 to 5,514 s each on 4 vCPUs (AMD EPYC).", "r²SCAN relaxation, 128 runs (158 atoms): 107 to 878 s each on 16 vCPUs (AMD EPYC, Intel Xeon).", "HSE06 single point, 4 runs (158 atoms): 490 to 1,251 s each on 16 vCPUs (AMD EPYC, Intel Xeon)."]}